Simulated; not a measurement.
{"formula": "GdCoGa2", "space_group": "Cmmm", "property": "Mössbauer parameters", "of": {"nucleus": "155Gd"}, "method": {"name": "r²SCAN", "program": "dft", "known_error": "In our tests its isomer shifts missed 17 measured ones by 0.02 mm/s on average, of a range of 0.7."}, "notes": ["The parameters are for atoms at rest. Velocities are for the γ ray of 86.5 keV. The coupling is eQVzz, for the ground level's tabulated quadrupole moment Q of +1270 mb (Stone, IAEA, INDC(NDS)-0833, 2021).", "The isomer shift is against a source in SmPd₃, from the density at the nucleus by a straight line that is fitted to the measured shifts of 17 sites. Thirteen of those sites are in closely related silicides, and none is in an oxide. In our tests on three metals, Vzz was 0.4 to 1.6 times the measured one.", "Spin–orbit coupling is left out, which can move the gradients at and beside Gd. In our tests it moved some heavy elements' by next to nothing, and Bi's in Bi₂Se₃ by over half.", "The gradients are those of the magnetic state, whose order, uneven filling of the orbitals or slight distortion can give a site a gradient or an asymmetry that the structure's symmetry forbids.", "The remaining notes are on the crystal's structure and ground state.", "r²SCAN puts the magnetic metals Cr, Fe and Co too low in energy beside many of their compounds, so one that has been made can seem unstable, most of all where that element is among its competing phases.", "r²SCAN can give a metal moments that are too large, or that the real one lacks, and can choose the wrong order."], "caution": "The crystal's structure or ground state is in some doubt; see the notes after the results.", "values": {"sites": {"Gd": {"isomer_shift_mm_per_s": 0.46, "quadrupole_coupling_mm_per_s": 3.62, "Vzz_1e21_V_per_m2": 8.21, "asymmetry": 0.2, "Vzz_axis": "along b"}}}, "structure": {"cell": {"a": 4.09, "b": 17.634, "c": 4.046}, "sites": [["Gd", "4i", 0, 0.3558, 0], ["Co", "4j", 0, 0.0731, 0.5], ["Ga", "2a", 0, 0, 0], ["Ga", "2c", 0.5, 0, 0.5], ["Ga", "4j", 0, 0.2085, 0.5]], "relaxed_in": "r²SCAN", "starting_structure": "a calculated one from the Materials Project"}, "ground_state": {"method": "r²SCAN", "program": "dft", "energy_above_hull_meV_per_atom": 49, "magnetic_order": "antiferromagnetic"}, "notes_on_the_results": {"notes": ["No hyperfine field is given, since in our tests at Eu and Gd its contact part was 3 to 8 times the whole measured field.", "The remaining notes are on the crystal's structure and ground state.", "In its magnetic order, a distortion strains the crystal by up to 0.2% and shifts atoms by up to 0.01 Å, which is averaged out in the structure that is given."]}, "run_times": {"this_property": ["r²SCAN single point with electric field gradients, 2 runs (16 atoms, spin-polarised): 3.5 min (288 k-points) and 6.3 min (640 k-points) on 16 vCPUs (AMD EPYC)."]}}